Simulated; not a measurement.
{"formula": "KMnNpCl6", "space_group": "P-31c", "property": "magnetic ground state among collinear orders", "method": {"name": "r²SCAN+U (U = 1.7 eV on Mn and 1 eV on Np)", "program": "dft", "known_error": "On oxides and halides with a U in our tests, it told rightly whether a magnet has a net moment or is an antiferromagnet in 158 of 184, missed measured ordered moments by 0.3 μB on average, and gave an order to 10 of 11 that really have none."}, "notes": ["The moments are spins alone, and a site's is that within a sphere whose radius is about 0.4 of its atom's shortest bond.", "The values with spin–orbit coupling rest on a further run, with no atom moved and the spins started along c. All the others leave it out. A small change in an actinide's spin doesn't show that the coupling matters little.", "The moments on neptunium are the spins alone, without the orbital moment, which opposes the spin and is usually as large or larger. The real moments on neptunium, and their order, may be quite different, or they may vanish.", "In our tests on five chlorides and bromides, the gap in r²SCAN with a U was up to 1.5 eV too narrow.", "With spin–orbit coupling a gap in r²SCAN+U is usually too narrow, so it needn't be nearer the real one than the gap without."], "caution": "Some of these results are doubtful; see the notes after them.", "values": {"magnetic_order": "antiferromagnetic", "kind_of_order_is_decided_in_this_method": false, "net_moment_μB_per_formula_unit": 0.0, "site_moments_μB": {"Mn": [4.51, -4.51], "Np": [3.7, -3.7], "Cl": [0.03, -0.03]}, "with_spin_orbit": {"sizes_of_spin_moments_μB": {"Mn": 4.51, "Np": 3.57}}, "without_it_on_the_same_k_points": {"sizes_of_spin_moments_μB": {"Mn": 4.51, "Np": 3.7}}, "list_of_orders": [{"order": "the ground state's order (spins opposed in all of the Mn–Np pairs at 4.02 Å and none at 6.63 Å)", "energy_meV_per_magnetic_atom": -5.5}, {"order": "spins opposed in all of the Mn–Np pairs at 4.02 Å and half at 6.63 Å", "energy_meV_per_magnetic_atom": -5.5}, {"order": "Mn opposed to Np (spins opposed in all of the Mn–Np pairs at 4.02 Å and all at 6.63 Å)", "energy_meV_per_magnetic_atom": -5.4}, {"order": "spins opposed in 2/3 of the Mn–Np pairs at 4.02 Å and none at 6.63 Å", "energy_meV_per_magnetic_atom": -3.7}, {"order": "parallel spins", "energy_meV_per_magnetic_atom": 0}]}, "structure": {"cell": {"a": 6.97, "c": 13.251}, "sites": [["K", "2b", 0, 0, 0], ["Mn", "2c", "1/3", "2/3", 0.25], ["Np", "2d", "2/3", "1/3", 0.25], ["Cl", "12i", 0.0229, 0.3771, 0.1395]], "relaxed_in": "r²SCAN+U (U = 1.7 eV on Mn and 1 eV on Np)", "starting_structure": "a calculated one from the Alexandria database"}, "ground_state": {"method": "r²SCAN+U", "program": "dft", "energy_above_hull_meV_per_atom": 44}, "notes_on_the_results": {"notes": ["By their coarse meshes of k-points, the list's energies can be several meV off.", "The magnetic order is undecided, since the lowest states are too close to rank with confidence. One of them has a net moment of 1.0 μB per formula unit, and the values are for another. Spins are opposed in all of the Mn–Np pairs at 4.02 Å. The spins form alternating (100) layers, 2.0 to 4.0 Å apart.", "This is the lowest state found from 13 collinear starts. The list's distances and energies, per Mn or Np atom, are from rougher runs with fewer k-points, on the structure relaxed from parallel spins. With the full k-points, and relaxed only where that promised a gain, this state lies 5.5 meV per Mn or Np atom below parallel spins. Relaxing this order promised next to no gain, so its structure is the one to which the parallel start relaxed. The list leaves out further states, from −3.7 up.", "The electrons with a U may settle in several states, and this is the lowest that a search found in this cell."]}}